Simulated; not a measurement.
{"formula": "Yb2ZnSe4", "space_group": "Fd-3m", "property": "Bader charges", "method": {"name": "r²SCAN+rVV10, with Bader's analysis of the density", "program": "our DFT code", "known_error": "In our tests on over 100 crystals, our DFT code's and VASP's mean charges of an element differed by 0.01 e in the median, and by about 0.3 e at most, in perchlorates, where our DFT code's match a calculation with all the electrons."}, "notes": ["A Bader charge is not an oxidation state: in a salt it's usually smaller, and in an alloy it also counts how the atoms share the space.", "Our own script averages the atoms' charges, and gives any maximum of the density on a bond between two like atoms of a non-metal or metalloid to those atoms.", "Electrons between the atoms, as in an electride, count as an atom's unless the density has a maximum there.", "The values leave out spin–orbit coupling.", "The remaining notes are on the crystal's structure and ground state.", "A real form can lie above another if it is made at high pressure or temperature. DFT can also misrank two forms, as r²SCAN puts rutile above anatase, and hcp Co above bcc.", "r²SCAN binds trivalent Yb too weakly, by about 0.6 eV for each Yb atom beyond its usual error, and divalent YbCl₂ by 0.4, in our tests against measurement. It also puts Yb's filled 4f levels too high, which narrows the gap of a compound of divalent Yb or closes it.", "r²SCAN+rVV10 can give a metal moments that are too large, or that the real one lacks, and can choose the wrong order."], "caution": "The crystal's structure or ground state is in some doubt; see the notes after the results.", "values": {"mean_charges_e": {"Yb": 1.75, "Zn": 0.9, "Se": -1.1}, "mean_basin_volumes_Å3": {"Yb": 15.1, "Zn": 15.0, "Se": 33.7}}, "structure": {"origin_choice": 2, "cell": {"a": 11.292}, "sites": [["Yb", "16c", 0, 0, 0], ["Zn", "8b", 0.375, 0.375, 0.375], ["Se", "32e", 0.2492, 0.2492, 0.2492]], "relaxed_in": "r²SCAN+rVV10", "starting_structure": "a calculated one from the Materials Project"}, "ground_state": {"method": "r²SCAN+rVV10", "program": "our DFT code", "energy_above_hull_meV_per_atom": 95, "magnetic_order": "antiferromagnetic"}, "notes_on_the_results": {"notes": ["The remaining notes are on the crystal's structure and ground state.", "Another structure of this formula, one built by analogy with a form of Yb₂ZnS₄, in space group Pnma, lies 10 meV per atom below the crystal.", "With an open 4f shell on Yb, the crystal may really have a gap: in our tests r²SCAN left none in NaYbS₂, to which HSE06 gave 2.2 eV.", "Spin–orbit coupling takes the ground state's density of states at the Fermi level from 0.38 to 0.55 per eV per atom. So large a change may come from a sharp peak, and is then unreliable."]}, "run_times": {"this_property": ["Our DFT code, r²SCAN+rVV10 single point with Bader charges (28 atoms, 216 k-points, spin-polarised): 6.5 min on 16 vCPUs (AMD EPYC)."]}}